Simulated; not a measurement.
{"formula": "C9H14O4S", "space_group": "P-1", "property": "electric field gradients and quadrupole couplings", "method": {"name": "r²SCAN+rVV10", "program": "dft", "known_error": "In our tests on 74 crystals, 83 quadrupole couplings of various elements lay typically 10% from the measured ones, and within 25% four times in five, though small ones can be far off."}, "notes": ["The gradients are for atoms at rest. Vzz is the tensor's principal value of largest size. A coupling is the size of eQVzz/h, for the isotope's tabulated quadrupole moment Q (Stone, IAEA, INDC(NDS)-0833, 2021). A site's number counts its element's sites in the structure's order.", "Our tests had no ²H. Where water or a CH₃, NH₃ or NH₄ group turns, a measured coupling is an average, and can be far smaller.", "The remaining notes are on the crystal's structure and ground state.", "In a crystal of molecules, the gap in r²SCAN+rVV10 was typically 35 to 45% narrower than by G₀W₀ in our tests."], "structure": {"cell": {"a": 5.714, "b": 7.597, "c": 11.883, "alpha": 84.86, "beta": 78.42, "gamma": 71.21}, "sites": [["C", "2i", 0.0352, 0.2644, 0.1147], ["C", "2i", 0.0826, 0.1506, 0.7926], ["C", "2i", 0.2285, 0.7414, 0.8303], ["C", "2i", 0.2531, 0.7164, 0.4505], ["C", "2i", 0.2544, 0.8312, 0.708], ["C", "2i", 0.2873, 0.0184, 0.7154], ["C", "2i", 0.3068, 0.8657, 0.9016], ["C", "2i", 0.3211, 0.0379, 0.8369], ["C", "2i", 0.4154, 0.5448, 0.8314], ["H", "2i", 0.0326, 0.3173, 0.0262], ["H", "2i", 0.0898, 0.8804, 0.1722], ["H", "2i", 0.0893, 0.3584, 0.161], ["H", "2i", 0.0622, 0.2969, 0.7772], ["H", "2i", 0.1779, 0.1285, 0.1121], ["H", "2i", 0.202, 0.8545, 0.4101], ["H", "2i", 0.2458, 0.6133, 0.3942], ["H", "2i", 0.3642, 0.4548, 0.7805], ["H", "2i", 0.3936, 0.0701, 0.6418], ["H", "2i", 0.4382, 0.6792, 0.474], ["H", "2i", 0.4162, 0.7429, 0.6516], ["H", "2i", 0.4143, 0.4876, 0.9188], ["H", "2i", 0.3928, 0.4557, 0.2053], ["H", "2i", 0.4402, 0.1104, 0.8586], ["O", "2i", 0.0327, 0.8639, 0.6539], ["O", "2i", 0.0919, 0.5319, 0.6282], ["O", "2i", 0.2224, 0.2124, 0.4565], ["O", "2i", 0.359, 0.82, 0.9963], ["S", "2i", 0.0228, 0.713, 0.573]], "relaxed_in": "r²SCAN+rVV10", "starting_structure": "a measured one from the Crystallography Open Database"}, "values": {"sites": {"C1": {"Vzz_1e21_V_per_m2": 1.18, "asymmetry": 0.13}, "C2": {"Vzz_1e21_V_per_m2": 2.08, "asymmetry": 0.39}, "C3": {"Vzz_1e21_V_per_m2": 0.62, "asymmetry": 0.28}, "C4": {"Vzz_1e21_V_per_m2": 2.38, "asymmetry": 0.14}, "C5": {"Vzz_1e21_V_per_m2": 5.3, "asymmetry": 0.17}, "C6": {"Vzz_1e21_V_per_m2": 1.9, "asymmetry": 0.31}, "C7": {"Vzz_1e21_V_per_m2": 5.17, "asymmetry": 0.06}, "C8": {"Vzz_1e21_V_per_m2": 1.7, "asymmetry": 0.18}, "C9": {"Vzz_1e21_V_per_m2": 1.07, "asymmetry": 0.66}, "H1": {"Vzz_1e21_V_per_m2": 2.79, "asymmetry": 0.03, "isotope": "2H", "quadrupole_coupling_size_MHz": 0.193, "highest_NQR_line_MHz": 0.146}, "H2": {"Vzz_1e21_V_per_m2": 2.89, "asymmetry": 0.07, "isotope": "2H", "quadrupole_coupling_size_MHz": 0.2, "highest_NQR_line_MHz": 0.154}, "H3": {"Vzz_1e21_V_per_m2": 2.82, "asymmetry": 0.03, "isotope": "2H", "quadrupole_coupling_size_MHz": 0.195, "highest_NQR_line_MHz": 0.147}, "H4": {"Vzz_1e21_V_per_m2": 2.89, "asymmetry": 0.07, "isotope": "2H", "quadrupole_coupling_size_MHz": 0.199, "highest_NQR_line_MHz": 0.153}, "H5": {"Vzz_1e21_V_per_m2": 2.81, "asymmetry": 0.05, "isotope": "2H", "quadrupole_coupling_size_MHz": 0.194, "highest_NQR_line_MHz": 0.148}, "H6": {"Vzz_1e21_V_per_m2": 2.71, "asymmetry": 0.05, "isotope": "2H", "quadrupole_coupling_size_MHz": 0.187, "highest_NQR_line_MHz": 0.143}, "H7": {"Vzz_1e21_V_per_m2": 2.75, "asymmetry": 0.04, "isotope": "2H", "quadrupole_coupling_size_MHz": 0.19, "highest_NQR_line_MHz": 0.144}, "H8": {"Vzz_1e21_V_per_m2": 2.79, "asymmetry": 0.03, "isotope": "2H", "quadrupole_coupling_size_MHz": 0.193, "highest_NQR_line_MHz": 0.146}, "H9": {"Vzz_1e21_V_per_m2": 2.92, "asymmetry": 0.08, "isotope": "2H", "quadrupole_coupling_size_MHz": 0.202, "highest_NQR_line_MHz": 0.156}, "H10": {"Vzz_1e21_V_per_m2": 2.72, "asymmetry": 0.04, "isotope": "2H", "quadrupole_coupling_size_MHz": 0.188, "highest_NQR_line_MHz": 0.143}, "H11": {"Vzz_1e21_V_per_m2": 2.64, "asymmetry": 0.11, "isotope": "2H", "quadrupole_coupling_size_MHz": 0.182, "highest_NQR_line_MHz": 0.142}, "H12": {"Vzz_1e21_V_per_m2": 2.77, "asymmetry": 0.02, "isotope": "2H", "quadrupole_coupling_size_MHz": 0.191, "highest_NQR_line_MHz": 0.144}, "H13": {"Vzz_1e21_V_per_m2": 2.78, "asymmetry": 0.03, "isotope": "2H", "quadrupole_coupling_size_MHz": 0.192, "highest_NQR_line_MHz": 0.146}, "H14": {"Vzz_1e21_V_per_m2": 2.84, "asymmetry": 0.06, "isotope": "2H", "quadrupole_coupling_size_MHz": 0.196, "highest_NQR_line_MHz": 0.15}, "O1": {"Vzz_1e21_V_per_m2": 16.4, "asymmetry": 0.8, "Vzz_axis": "at 33° to its shortest bond (to C)", "isotope": "17O", "quadrupole_coupling_size_MHz": 10.2, "highest_NQR_line_MHz": 2.78}, "O2": {"Vzz_1e21_V_per_m2": 11.4, "asymmetry": 0.13, "Vzz_axis": "towards a neighbouring S", "isotope": "17O", "quadrupole_coupling_size_MHz": 7.03, "highest_NQR_line_MHz": 2.1}, "O3": {"Vzz_1e21_V_per_m2": 11.9, "asymmetry": 0.06, "Vzz_axis": "towards a neighbouring S", "isotope": "17O", "quadrupole_coupling_size_MHz": 7.35, "highest_NQR_line_MHz": 2.2}, "O4": {"Vzz_1e21_V_per_m2": -16.9, "asymmetry": 0.26, "Vzz_axis": "at 89° to its shortest bond (to C)", "isotope": "17O", "quadrupole_coupling_size_MHz": 10.4, "highest_NQR_line_MHz": 3.09}, "S": {"Vzz_1e21_V_per_m2": 7.38, "asymmetry": 0.15, "isotope": "33S", "quadrupole_coupling_size_MHz": 12.4, "highest_NQR_line_MHz": 6.22}}}, "ground_state": {"method": "r²SCAN+rVV10", "program": "dft", "energy_above_hull_meV_per_atom": 199, "magnetic_order": "none"}, "notes_on_the_results": {"notes": ["By Löwdin's projections, O1's p orbital along the axis of Vzz holds 1.31 electrons, and the two across it 1.76 each on average; O3's p orbital along the axis of Vzz holds 1.46 electrons, and the two across it 1.75 each on average; O4's p orbital along the axis of Vzz holds 1.84 electrons, and the two across it 1.45 each on average. These counts move charge from anions to cations, so they compare only between sites with like neighbours, and to about 0.03 electron. In our tests such counts followed large changes of a gradient, but not always those of about 10%.", "The remaining notes are on the crystal's structure and ground state.", "Its volume ends 8% smaller than in the measured structure from which it began. The calculation leaves out thermal and zero-point expansion."]}, "run_times": {"this_property": ["r²SCAN+rVV10 single point with electric field gradients (56 atoms, 100 k-points): 39 s on 16 vCPUs (Intel Xeon).", "r²SCAN+rVV10 single point (56 atoms, 100 k-points): 22 s on 16 vCPUs (AMD EPYC).", "Together these used 16 vCPU-minutes."]}}